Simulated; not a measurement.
{"formula": "Rb2U2O7", "space_group": "P2_1/c", "property": "refractive index and optical absorption", "method": {"name": "r²SCAN with spin–orbit coupling, by independent particles, with the shift that would give HSE06's gap without the coupling, and without excitons, local fields or phonons", "program": "dft", "known_error": "In our tests it missed 15 measured gaps of compounds of Tl, Pb or Bi by 0.4 eV on average, mostly too low, and eight refractive indices were 4% too high."}, "notes": ["Each transition is smeared by 0.1 eV, which limits how well an onset is placed.", "The remaining notes are on the crystal's structure and ground state.", "A real form can lie above another if it is made at high pressure or temperature. DFT can also misrank two forms, as r²SCAN puts rutile above anatase, and hcp Co above bcc.", "Where empty 5f levels set the gap, that in r²SCAN can be far narrower than a hybrid functional's, and we haven't tested it against measurement.", "With spin–orbit coupling a gap in r²SCAN is usually too narrow, so it needn't be nearer the real one than the gap without."], "caution": "Some of these results are doubtful; see the notes after them.", "values": {"refractive_index_at_long_wavelengths": 1.9, "electronic_permittivity": 3.62, "refractive_index_at_589_nm": 1.96, "refractive_index_at_589_nm_by_polarisation": {"along b": 1.93, "nearly perpendicular to the bc plane": 1.96, "at 5° from c": 1.98}, "birefringence_at_long_wavelengths": 0.066, "birefringence_at_589_nm": 0.051, "abbe_number": 21, "onset_of_direct_absorption_at_1_per_μm_eV": 3.47, "onset_above_band_gap_eV": 0.34, "onset_of_direct_absorption_at_10_per_μm_eV": 4.07, "direct_absorption_at_589_nm_per_μm": 0, "efficiency_of_an_ideal_solar_cell_0.5_μm_thick_by_direct_absorption_percent": 1.6}, "structure": {"cell": {"a": 7.382, "b": 8.045, "c": 6.99, "beta": 108.72}, "sites": [["Rb", "4e", 0.4932, 0.1195, 0.2268], ["U", "4e", 0.0067, 0.6217, 0.7776], ["O", "2a", 0, 0, 0], ["O", "4e", 0.0153, 0.6387, 0.1092], ["O", "4e", 0.2587, 0.1371, 0.8087], ["O", "4e", 0.2729, 0.6193, 0.8665]], "relaxed_in": "r²SCAN", "starting_structure": "a measured one from the Crystallography Open Database"}, "ground_state": {"method": "r²SCAN", "program": "dft", "energy_above_hull_meV_per_atom": 12, "magnetic_order": "none"}, "notes_on_the_results": {"notes": ["Every transition is moved up by 1.54 eV, which without the coupling would make the least direct gap 3.64 eV, as in HSE06. The coupling narrows r²SCAN's least direct gap by 0.51 eV, to 1.59 eV, which the shift makes 3.13 eV. It narrows r²SCAN's band gap by 0.51 eV, and the same change turns the 3.64 eV in HSE06 into 3.13 eV.", "Direct absorption that is under 1 per μm, but can still matter in a thick piece, begins at the least direct gap of 3.13 eV.", "Some polarisation reaches 1 per μm at 3.38 eV, and at 4.30 eV all of them do, a spread of 0.92 eV. The first polarisation lies along b and the last perpendicular to the bc plane, 90° apart.", "Up to 10 eV, the mean ε₂, smoothed, has peaks of 2.1 at 5.7 eV and 2.8 at 8.7 eV.", "Sunlight (AM1.5G) offers 1.2 mA/cm² above the band gap of 3.13 eV, of which a film 500 nm thick on a mirror, with no reflection at its front, absorbs 0.6. With only the radiative loss of a perfect absorber with that gap, a film's efficiency would be 1.6%.", "Without the coupling, by the same functional and shift, absorption would reach 1 per μm at 3.83 eV, which is 0.19 eV above its band gap of 3.64 eV; the spread between polarisations would be 0.74 eV; the index at 589 nm would be 1.96; the Abbe number would be 22.6; a film's efficiency would be 0.3%.", "With an empty 5f shell, the real absorption can begin far under HSE06's gap. UO₃'s begins about 1 eV under it (Wei et al., Chem. Sci. 16, 6744, 2025), and uranyl salts absorb from 2.5 eV (Skrodzki et al., Sci. Rep. 8, 11629, 2018), though our HSE06 gives UO₂F₂ a gap of 5.0 eV. r²SCAN misplaces the f levels of uranium, so the transitions from or to them are unreliable.", "The remaining notes are on the crystal's structure and ground state.", "The crystal lies 12 meV per atom above another structure of this formula, one built by analogy with a form of Ba₂U₂O₇, in space group Imma."]}, "run_times": {"this_property": ["r²SCAN single point (22 atoms, 24 k-points): 31 s on 4 vCPUs (AMD EPYC).", "HSE06 single point with band energies (22 atoms, 24 k-points, bands at 6 k-points): 3.2 min on 16 vCPUs (AMD EPYC).", "r²SCAN+SOC single point with band energies (22 atoms, 24 k-points, with a search for the band edges over many further k-points): 8.9 min on 16 vCPUs (AMD EPYC).", "r²SCAN+SOC single point with independent-particle optics (22 atoms, 72 k-points, 576-point k-mesh for the optics, 252 empty bands): 39 min on 32 vCPUs (AMD EPYC).", "r²SCAN single point with independent-particle optics (22 atoms, 72 k-points, 576-point k-mesh for the optics, 126 empty bands): 3.6 min on 16 vCPUs (AMD EPYC).", "r²SCAN single point with independent-particle optics (22 atoms, 48 k-points, 126 empty bands): 16 min on 4 vCPUs (AMD EPYC).", "Together these used 26 vCPU-hours."]}}